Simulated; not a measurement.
{"formula": "Ca3Fe3SbSi2O14", "space_group": "P321", "property": "a calculation that gave no result", "of": {"calculation": "the vibrations' shifts with pressure"}, "method": {"name": "the vibrations' shifts with pressure, for the crystal as relaxed in r²SCAN+U (U = 2.5 eV on Fe)", "program": "dft"}, "notes": ["The remaining notes are on the crystal's structure and ground state.", "In our tests on oxides, the gap in r²SCAN with a U missed measured ones by 0.5 eV on average, and was about as often too wide as too narrow.", "r²SCAN+U can choose the wrong magnetic order, or give one to a crystal that really has none."], "caution": "The crystal's structure or ground state is in some doubt; see the notes after the results.", "structure": {"cell": {"a": 8.125, "c": 5.078}, "sites": [["Ca", "3e", 0.4268, 0, 0], ["Fe", "3f", 0.7499, 0, 0.5], ["Sb", "1a", 0, 0, 0], ["Si", "2d", "1/3", "2/3", 0.4467], ["O", "2d", "1/3", "2/3", 0.762], ["O", "6g", 0.0784, 0.2227, 0.7673], ["O", "6g", 0.1548, 0.6766, 0.3099]], "relaxed_in": "r²SCAN+U (U = 2.5 eV on Fe)", "starting_structure": "a calculated one from the Materials Cloud three-dimensional crystals database, as copied in the data set Massive Atomic Diversity"}, "ground_state": {"method": "r²SCAN+U", "program": "dft", "energy_above_hull_meV_per_atom": 42, "magnetic_order": "ferrimagnetic", "kind_of_order_is_decided_in_this_method": false}, "notes_on_the_results": {"notes": ["No shifts with pressure are given, since the cell has a strain that costs next to nothing.", "The remaining notes are on the crystal's structure and ground state.", "The magnetic order is undecided, since most of the net moment is that of Fe spins, alone or in chains or layers, on which the other spins' couplings largely cancel, and no order was obtained that differs only in that these alternate.", "A non-collinear magnetic order, of which none was calculated, is likely to be lower."]}, "run_times": {"this_calculation": ["r²SCAN+U relaxation in a fixed cell, 5 runs (23 atoms, 180 k-points, spin-polarised): from 1.7 min (6 steps) to 3.0 min (8 steps) on 16 vCPUs (AMD EPYC), summing to 12 min."]}}